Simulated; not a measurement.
{"formula": "Ba3YRh2O9", "space_group": "P-3m1", "property": "electric field gradients and quadrupole couplings", "method": {"name": "r²SCAN", "program": "dft", "known_error": "In our tests on 74 crystals, none a known magnet or with a U, 83 quadrupole couplings lay typically 10% from the measured ones, but small ones can be far off, and in four salts with nearly degenerate d orbitals Fe's Mössbauer splittings were mostly 1.6 to 3 times too large."}, "notes": ["The gradients are for atoms at rest. Vzz is the tensor's principal value of largest size. A coupling is the size of eQVzz/h, for the isotope's tabulated quadrupole moment Q (Stone, IAEA, INDC(NDS)-0833, 2021). A site's number counts its element's sites in the structure's order.", "The gradients are those of the magnetic state, whose order, uneven filling of the orbitals or slight distortion can give a site a gradient or an asymmetry that the structure's symmetry forbids. Where it makes a site's atoms differ, the largest is given. An NQR line leaves out the hyperfine field of that order, which would split it.", "The remaining notes are on the crystal's structure and ground state.", "Without a U, r²SCAN can turn an insulating oxide or halide with moments into a metal.", "r²SCAN can give a metal moments that are too large, or that the real one lacks, and can choose the wrong order."], "caution": "Some of these results are doubtful; see the notes after them.", "values": {"sites": {"Ba1": {"Vzz_1e21_V_per_m2": 0.39, "asymmetry": 0.0, "isotope": "137Ba", "quadrupole_coupling_size_MHz": 2.25, "highest_NQR_line_MHz": 1.13}, "Ba2": {"Vzz_1e21_V_per_m2": 0.37, "asymmetry": 0.0, "isotope": "137Ba", "quadrupole_coupling_size_MHz": 2.1, "highest_NQR_line_MHz": 1.05}, "Y": {"Vzz_1e21_V_per_m2": -1.11, "asymmetry": 0.0}, "Rh": {"Vzz_1e21_V_per_m2": -0.4, "asymmetry": 0.0}, "O1": {"Vzz_1e21_V_per_m2": 11.1, "asymmetry": 0.03, "Vzz_axis": "towards a neighbouring Rh", "isotope": "17O", "quadrupole_coupling_size_MHz": 6.89, "highest_NQR_line_MHz": 2.07}, "O2": {"Vzz_1e21_V_per_m2": 10.0, "asymmetry": 0.01, "Vzz_axis": "towards a neighbouring Rh", "isotope": "17O", "quadrupole_coupling_size_MHz": 6.22, "highest_NQR_line_MHz": 1.87}}}, "structure": {"cell": {"a": 5.805, "c": 7.141}, "sites": [["Ba", "1a", 0, 0, 0], ["Ba", "2d", "1/3", "2/3", 0.3243], ["Y", "1b", 0, 0, 0.5], ["Rh", "2d", "1/3", "2/3", 0.8411], ["O", "3e", 0.5, 0, 0], ["O", "6i", 0.1769, 0.8231, 0.6813]], "relaxed_in": "r²SCAN", "starting_structure": "a calculated one from the Alexandria database"}, "ground_state": {"method": "r²SCAN", "program": "dft", "energy_above_hull_meV_per_atom": 11, "magnetic_order": "ferromagnetic"}, "notes_on_the_results": {"notes": ["By Löwdin's projections, O1's p orbital along the axis of Vzz holds 1.48 electrons, and the two across it 1.71 each on average; O2's p orbital along the axis of Vzz holds 1.47 electrons, and the two across it 1.72 each on average. These counts move charge from anions to cations, so they compare only between sites with like neighbours, and to about 0.03 electron. In our tests such counts followed large changes of a gradient, but not always those of about 10%.", "At Ba1, Ba2, Y and Rh, a coarser mesh of k-points may change the gradient by up to a quarter, or by 0.04 × 10²¹ V/m² where it is small.", "The remaining notes are on the crystal's structure and ground state.", "The Rh ions lie on a symmetry axis and, by a rough count from the net moment, may have their d level partly filled. Uniform strains that split it led to no clearly lower state, but no run started from a Jahn–Teller distortion that alternates from ion to ion. So r²SCAN could have missed a gap that needs such a distortion, or an order of the orbitals or charges.", "The ground state leaves out spin–orbit coupling, which is strong on Rh, and can change or remove the moments, and with them the order and any gap."]}, "run_times": {"this_property": ["r²SCAN single point with electric field gradients, 2 runs (15 atoms, spin-polarised): 25 s (525 k-points) and 37 s (972 k-points) on 16 vCPUs (AMD EPYC).", "r²SCAN single point (15 atoms, 576 k-points, spin-polarised): 32 s on 16 vCPUs (AMD EPYC).", "Together these used 25 vCPU-minutes."]}}